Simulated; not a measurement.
{"formula": "La6MnSn2S14", "space_group": "P3", "property": "relaxed structure and formation energy", "method": {"name": "r²SCAN", "program": "dft", "known_error": "On compounds other than oxides and halides in our tests, it missed measured formation enthalpies by 0.06 eV per atom and volumes by 1.6% on average. Its competing phases and elements may have used any of our builds. Put on one zero, their energies agreed within 0.13 meV per atom in nine of ten, but about one magnetic run in fifty ended in another state."}, "notes": ["A learned potential took the relaxation's first steps, and DFT finished it. No distortion of lower symmetry was looked for, except any that an order of spins or orbitals brings, so the crystal may be unstable against one.", "The values with spin–orbit coupling rest on a further run, with no atom moved and the spins started along c. All the others leave it out.", "The hull is built from a list of measured and predicted phases of these elements, in the same method. Most of those were relaxed by a learned potential and then loosely by DFT, which in a few left the potential's cell as it was.", "In our tests the cohesive energies of 22 transition metals missed by 0.4 eV per atom on average, and a compound carries its elements' errors in proportion.", "A label such as La1 counts that element's sites, in the structure's order.", "Our list of phases has no other structure of this formula, so none was compared.", "r²SCAN can choose the wrong magnetic order, or give one to a crystal that really has none."], "caution": "Some of these results are doubtful; see the notes after them.", "structure": {"cell": {"a": 10.364, "c": 6.05}, "sites": [["La", "3d", 0.1338, 0.3559, 0], ["La", "3d", 0.3573, 0.2248, 0.4958], ["Mn", "1a", 0, 0, 0.7218], ["Sn", "1b", "1/3", "2/3", 0.578], ["Sn", "1c", "2/3", "1/3", 0.0703], ["S", "1b", "1/3", "2/3", 0.189], ["S", "1c", "2/3", "1/3", 0.6821], ["S", "3d", 0.0921, 0.2451, 0.4837], ["S", "3d", 0.092, 0.5755, 0.7423], ["S", "3d", 0.2443, 0.15, 0.9537], ["S", "3d", 0.5145, 0.0924, 0.236]], "relaxed_in": "r²SCAN", "before_relaxation": {"source": "a guess, made by putting other elements into another crystal's structure, and relaxing or resizing it with learned potentials", "space_group": "P3", "cell": {"a": 10.373, "c": 6.027}, "sites": [["La", "3d", 0.1304, 0.355, 0], ["La", "3d", 0.3565, 0.2268, 0.4985], ["Mn", "1a", 0, 0, 0.7252], ["Sn", "1b", "1/3", "2/3", 0.5786], ["Sn", "1c", "2/3", "1/3", 0.0733], ["S", "1b", "1/3", "2/3", 0.1889], ["S", "1c", "2/3", "1/3", 0.6839], ["S", "3d", 0.0891, 0.2431, 0.4899], ["S", "3d", 0.0925, 0.5775, 0.7431], ["S", "3d", 0.2429, 0.1516, 0.9591], ["S", "3d", 0.5129, 0.0926, 0.2383]]}}, "values": {"formation_energy_eV_per_atom": -1.891, "energy_above_hull_meV_per_atom": 0, "cohesive_energy_eV_per_atom": 5.14, "band_gap_eV": 1.82, "gap_is_direct": false, "least_direct_gap_eV": 1.96, "density_g_per_cm3": 4.65, "volume_Å3_per_atom": 24.47, "magnetic_order": "ferromagnetic", "kind_of_order_is_decided_in_this_method": false, "net_moment_μB_per_formula_unit": 5.0, "formation_energy_with_spin_orbit_eV_per_atom": -1.89, "band_gap_with_spin_orbit_eV": 1.83, "dimensions_of_bonding": 3, "is_polar": true, "nearest_neighbours_Å": {"Sn–S": 2.35, "Mn–S": 2.62, "La–S": 2.85}, "neighbours": {"La1": "8 S at 2.85 to 3.28 Å", "La2": "8 S at 2.86 to 3.44 Å and 1 Mn at 3.52 Å", "Mn": "6 S (3 at 2.62 and 3 at 2.65 Å) and 3 La at 3.52 Å [MnS₆ octahedron, angles 86 to 94°]", "Sn1 and Sn2": "4 S at 2.35 to 2.41 Å [SnS₄ tetrahedron, angles 104 to 115°]", "S1, S2, S4 and S6": "1 Sn at 2.35 to 2.41 Å and 3 La at 2.96 to 3.12 Å", "S3": "1 Mn at 2.65 Å and 4 La at 2.86 to 3.28 Å", "S5": "1 Mn at 2.62 Å and 4 La (3 at 2.85 to 2.96 and 1 at 3.44 Å)"}, "shortest_distances_of_other_pairs_Å": {"La–Sn": 3.81}, "lowest_mixture_of_other_formulas": [{"formula": "La2SnS5", "space_group": "Pbam", "share_of_atoms": 0.696, "formation_energy_eV_per_atom": -1.784, "structure_is_from": "the Materials Project"}, {"formula": "La2S3", "space_group": "Pnma", "share_of_atoms": 0.217, "formation_energy_eV_per_atom": -2.517, "structure_is_from": "the Materials Project"}, {"formula": "MnS", "space_group": "F-43m", "share_of_atoms": 0.087, "formation_energy_eV_per_atom": -1.12, "structure_is_from": "the Materials Project"}], "energy_above_that_mixture_meV_per_atom": -5}, "notes_on_the_results": {"notes": ["Another state ties with parallel spins, which are shown by convention.", "Through its 8 S, each La shares faces with 2 La and 1 Mn, edges with 4 La and 1 Sn, and corners with 6 La, 1 Mn and 2 Sn. Through its 6 S, Mn shares faces with 6 La, and corners with 6 La. Through its 4 S, each Sn shares edges with 3 La, and corners with 6 La.", "The formation energy is relative to double hcp La, antiferromagnetic δ-Mn (lower in r²SCAN than its usual form), grey Sn and orthorhombic S₈.", "The MnS in the mixture lies 45 meV per atom below its usual form, which is in space group Fm-3m (COD 9008675).", "The relaxed crystal is itself among the listed phases, one built by analogy with a form of Ho₆MnGe₂S₁₄.", "The magnetic order is undecided, since the lowest states are too close to rank with confidence.", "The gap depends on the order: in r²SCAN and on the same k-points, another state, with opposed spins and no net moment, has a gap that is 0.14 eV wider.", "The band gap runs from the top of the valence bands at M in the majority spin to the bottom of the conduction bands at L in the other. The least direct gap within one spin lies at a point near k = (0, 0, 0.34). Here k is in the reciprocal axes of the conventional cell.", "Without a U, the gap in r²SCAN of a compound with moments on an open d shell can be several times too narrow."]}, "run_times": {"relaxation_and_ground_state": ["The learned potential PET-OMat, first guess at the structure, which DFT may not use (23 atoms): 14 s on 4 vCPUs (AMD EPYC).", "r²SCAN single point, 2 runs (23 atoms, 24 k-points, spin-polarised): 30 s (light settings) and 42 s on 4 vCPUs (AMD EPYC).", "r²SCAN single point, 5 runs (spin-polarised): from 14 s (46 atoms, 12 k-points, light settings) to 29 s (23 atoms, 72 k-points) on 16 vCPUs (AMD EPYC), summing to 1.9 min.", "r²SCAN relaxation (23 atoms, 24 k-points, spin-polarised, 7 steps): 35 s on 16 vCPUs (AMD EPYC).", "r²SCAN single point with band energies, 3 runs (23 atoms, spin-polarised): from 32 s (16 k-points, bands at 15 k-points) to 88 s (72 k-points, bands at 33 k-points) on 16 vCPUs, summing to 3.3 min.", "r²SCAN+SOC single point with band energies (23 atoms, 16 k-points, bands at 15 k-points): 5.6 min on 16 vCPUs (AMD EPYC).", "Together these used 3.1 vCPU-hours."]}}